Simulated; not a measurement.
{"formula": "Ca3Ni2As3", "space_group": "Cmcm", "property": "optical response and colour of a metal", "method": {"name": "r²SCAN", "program": "dft", "known_error": "In our tests on 21 metals, its reflectance near 633 nm missed the measured one by 4 percentage points in the median, but by 19 to 28 in copper, TiN and AuAl₂, and in an earlier test by 38 in VN."}, "notes": ["The spectrum is that of independent particles, without local fields or spin–orbit coupling. The free electrons' damping isn't calculated, but taken as 0.1 eV. The transitions between bands are smeared by 0.1 eV, and their lifetimes, which would smooth peaks and dips, are left out.", "A reflectance is a flat surface's at normal incidence, and the colour is that of its mirror reflection in daylight. They and ε are means over polarisations. The film is free-standing and has that mean ε, and the sunlight is AM1.5G. The sphere is far smaller than the wavelength, and a value for a range is a mean over photon energy. The dip is the lowest clear local minimum from 390 to 750 nm, and its place is only rough.", "The lowest plasmon is taken as the first energy at which ε₁ rises through zero with an ε₂ under 2, or under 5 if that zero is sharp. The strongest peak of energy loss can lie far higher. Over 8 eV ε₁ often grazes zero, so the plasmon can be many eV wide, and another zero could have counted. Its energy hasn't been tested against measurement."], "structure": {"cell": {"a": 4.144, "b": 10.793, "c": 14.066}, "sites": [["Ca", "4c", 0, 0.1439, 0.25], ["Ca", "8f", 0, 0.4209, 0.1062], ["Ni", "8f", 0, 0.2804, 0.5952], ["As", "4c", 0, 0.8383, 0.25], ["As", "8f", 0, 0.1413, 0.0433]], "relaxed_in": "r²SCAN", "starting_structure": "a calculated one from the Alexandria database"}, "values": {"unscreened_plasma_energy_of_free_electrons_eV": 3.37, "least_unscreened_plasma_energy_over_polarisations_eV": 2.19, "polarisation_of_plasmon_and_onset": "along a", "lowest_plasmon_eV": 14.94, "interband_onset_eV": null, "reflectance_percent": {"450 nm": 30, "550 nm": 30, "633 nm": 31, "650 nm": 34}, "permittivity_at_633_nm": {"ε1": 1.7, "ε2": 6.7}, "dip_in_reflectance": {"wavelength_nm": 480, "reflectance_percent": 26}, "interband_ε2": {"0.5 eV": 33, "0.75 eV": 14, "1 eV": 9.7, "1.25 eV": 9.6, "1.5 eV": 13, "2 eV": 6.4, "3 eV": 8.1, "5 eV": 7.4}, "colour_CIELAB": {"L*": 61, "a*": 3, "b*": 0, "C*": 3}, "sunlight_absorbed_by_an_opaque_piece_percent": 58, "daylight_through_a_10_nm_film_percent": 52, "width_of_hyperbolic_range_eV": 0.0, "absorption_of_a_small_sphere_in_water_um2_per_um3": {"400 to 700 nm": 16, "700 to 1350 nm": 11}, "mean_interband_ε2_from_800_to_2500_nm": 13}, "ground_state": {"method": "r²SCAN", "program": "dft", "energy_above_hull_meV_per_atom": 58, "magnetic_order": "none"}, "notes_on_the_results": {"notes": ["The free electrons' plasma energy is 3.37 eV (4.4 along a, 2.2 along b and 3.1 along c). The plasmon is given for light polarised along a, where the crystal conducts best. That polarisation's ε₁ first rises through zero at 1.57 eV, but with an ε₂ of 7.2 that is too damped to count as a plasmon. The lowest zero that is sharp, or has little loss, is the plasmon at 14.94 eV.", "Up to 8 eV, the mean ε₂ of the transitions between bands has local peaks of 13 at 1.5 eV and 9.5 at 3.7 eV. For light polarised along a, the ε₂ of the transitions between bands is already over 1 at 0.3 eV, the lowest energy that is looked at, so no onset is given. A clear window, in which it stays under 1 just above the plasmon, is looked for only where the plasmon lies under 5 eV.", "At 633 nm, by axis, ε is 1.2 + 6.4i along a, 2.5 + 5.1i along b and 1.4 + 8.6i along c. Depending on the polarisation, it reflects 31% along a, 25% along b and 37% along c, a contrast of 12 points.", "Between 0.5 and 5 eV, a small sphere of it in water absorbs with its most prominent peak at 1.88 eV, where its cross-section for each volume is 20 μm² per μm³ and ε is 0.96 + 6.1i for the polarisation that absorbs most. By 5 eV that cross-section has risen further, to 47. The sphere's plasmon needs ε₁ near −3.5 and a small ε₂.", "From 0.94 eV to 1.56 eV, ε₁ is negative for one polarisation and positive for another, and that is the widest of several such stretches. But to count as hyperbolic it has to be larger in size than ε₂ in both, and no such range is 0.05 eV wide. Within that stretch it comes nearest at 1.27 eV, where ε is −5.5 + 7.0i along a, 2.5 + 12i along b and 9.1 + 12i along c."]}, "run_times": {"this_property": ["r²SCAN single point with independent-particle optics (16 atoms, 192 k-points, 255 bands, k·p interpolation between the k-points): 5.6 min on 4 vCPUs (AMD EPYC)."]}}